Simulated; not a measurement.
{"formula": "Cs3Rb2KF6", "space_group": "C2/m", "property": "orbital make-up of the electronic states", "method": {"name": "r²SCAN, with Löwdin's projections of the states", "program": "our DFT code", "known_error": "In our tests on 61 crystals, our DFT code and VASP agreed within 0.05 eV on a centre and 1 point on a share nine times in ten, but another choice of orbitals often changes a share by 10 to 60% of itself, and typically moves a centre by 0.1 eV, or by 0.3 for an early metal's d and 0.7 for a metal's p."}, "notes": ["Our DFT code projects the states on free atoms' orbitals, made orthogonal by Löwdin's method, and our own script averages over energy, so counts and shares are approximate.", "A shell's centre is the mean energy of the middle 80% of its filled states, over all its element's atoms, and its marks are the means around their 10% and 90% points. Its count includes its share of the bonds, so a formally empty shell has one too.", "What a shell has below the lowest energy that is counted, as in the 2s bands of N, O and F, is left out, so its count can be short.", "Energies are from the valence-band top, and states are counted down to −12 eV, or −17 for Cs 5p, Rb 4p and K 3p. A shell may have gaps between its marks, so its centre is a mean and needn't be a level. Weight in a distant band can pull a mark far out, and the centre too.", "The shares of the highest filled and the lowest empty state are means over any states that are degenerate with them. Those within 0.3 eV can differ, since a flatter band nearby can outweigh that state.", "The empty d shell of Cs isn't projected on, so the other atoms' shares take in part of that weight.", "These states are calculated without spin–orbit coupling, which would split Cs 5p and Rb 4p.", "The remaining notes are on the crystal's structure and ground state.", "The gap of a halide in r²SCAN is typically 25 to 35% too narrow, by our tests."], "caution": "Some of these results are doubtful; see the notes after them.", "values": {"filled_shells": {"Cs 5p": {"electrons_per_atom": 5.9, "centre_eV": -5.33, "lower_mark_eV": -5.9, "upper_mark_eV": -4.5}, "Rb 4p": {"electrons_per_atom": 6.0, "centre_eV": -7.49, "lower_mark_eV": -7.6, "upper_mark_eV": -7.3}, "K 3p": {"electrons_per_atom": 6.0, "centre_eV": -10.1, "lower_mark_eV": -10.1, "upper_mark_eV": -10.1}, "F 2p": {"electrons_per_atom": 5.8, "centre_eV": -0.39, "lower_mark_eV": -0.7, "upper_mark_eV": -0.1}}, "shares_within_0.3_eV_of_the_valence_band_top_percent": {"F 2p": 94, "the rest": 6}, "shares_within_0.3_eV_of_the_conduction_band_bottom_percent": {"F 2p": 1, "the rest": 99}, "shares_of_the_highest_filled_state_percent": {"F 2p": 92, "the rest": 8}, "shares_of_the_lowest_empty_state_percent": {"the rest": 100}}, "structure": {"cell": {"a": 7.062, "b": 12.229, "c": 7.083, "beta": 109.41}, "sites": [["Cs", "2a", 0, 0, 0], ["Cs", "4g", 0, 0.3324, 0], ["Rb", "4h", 0, 0.1665, 0.5], ["K", "2d", 0, 0.5, 0.5], ["F", "4i", 0.2533, 0, 0.7294], ["F", "8j", 0.2374, 0.3385, 0.7277]], "relaxed_in": "r²SCAN", "starting_structure": "a calculated one from the Alexandria database"}, "ground_state": {"method": "r²SCAN", "program": "our DFT code", "energy_above_hull_meV_per_atom": 13, "magnetic_order": "none"}, "notes_on_the_results": {"notes": ["The highest energy at which Cs 5p holds most of the states is −4.76 eV, and the next band begins 3.95 eV above that. The highest energy at which Rb 4p holds most of the states is −7.31 eV, and the next band begins 1.25 eV above that. The highest energy at which K 3p holds most of the states is −10.06 eV, and the next band begins 2.40 eV above that.", "The rest of the states lies in shells that aren't named, such as most elements' outer s, or in no orbital, as between the atoms. At the conduction-band bottom it is so large that the named shells are a poor description. Most metals' empty p shells aren't projected on, so their neighbours' counts and shares take in part of that weight."]}, "run_times": {"this_property": ["Our DFT code, r²SCAN single point with density of states (12 atoms, 100 k-points, 900-point k-mesh for the density of states): 49 s on 16 vCPUs (Intel Xeon)."]}}